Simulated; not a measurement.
{"formula": "Rb2PaPu2Se6", "space_group": "C2/m", "property": "magnetic ordering temperature, exchange couplings and magnons", "method": {"name": "r²SCAN linear response, with a classical Monte Carlo", "program": "The DFT code and UppASD 6.0.2", "known_error": "Our tests had too few crystals with such spins to give its error."}, "notes": ["These values belong to the calculated collinear order, which may well not be the real one, and another order would have others.", "Because of the f moments of Pa and Pu, none of the figures below is given as a value.", "The spins are turned slightly, with all the electrons free to relax, and the energy is mapped on E = −Σ J e·e over pairs of unit vectors, so a positive J favours parallel spins.", "The response is on a k-mesh of 40 points, with 232 empty bands and a smearing of 0.05 eV.", "The Curie–Weiss temperature is much rougher than an ordering temperature, and can have the wrong sign where couplings compete.", "The remaining notes are on the crystal's structure and ground state.", "Few compounds of Pa have been made, so a missing competing phase is likelier than usual.", "A partly filled 5f shell has several states in r²SCAN, and a calculation can end in one that is up to 0.1 eV per atom above the lowest, with another gap and another ranking of the magnetic orders.", "The ground state's moments on protactinium and plutonium are the spins alone, without the orbital moments that spin–orbit coupling brings. The real moments on protactinium and plutonium, and their order, may be quite different, or they may vanish.", "r²SCAN puts the filled 5f levels of protactinium and plutonium too high and the empty ones too low, so the real gap may be much wider than r²SCAN's.", "r²SCAN+rVV10 can choose the wrong magnetic order, or give one to a crystal that really has none."], "caution": "Some of these results are doubtful; see the notes after them.", "structure": {"cell": {"a": 7.408, "b": 12.714, "c": 8.37, "beta": 107.3}, "sites": [["Rb", "4g", 0, 0.1688, 0], ["Pa", "2c", 0, 0, 0.5], ["Pu", "4h", 0, 0.334, 0.5], ["Se", "4i", 0.2592, 0, 0.3045], ["Se", "8j", 0.2292, 0.1637, 0.6957]], "relaxed_in": "r²SCAN+rVV10", "starting_structure": "a calculated one from the Alexandria database"}, "values": {"neel_temperature_K": null}, "ground_state": {"method": "r²SCAN+rVV10", "program": "dft", "energy_above_hull_meV_per_atom": 14, "magnetic_order": "antiferromagnetic"}, "notes_on_the_results": {"notes": ["In this calculation it is an insulator, with a gap of 0.21 eV. That is judged on a k-mesh, between whose points so narrow a gap may close. Its spins are Pa 0.98 and Pu 5.01 μB, with what they induce around them. Spin–orbit coupling is left out, and the functional describes the f moments of Pa and Pu badly, so what follows may be far from the truth.", "The chief couplings in meV, each with the first atom's number of such neighbours and how their spins lie: Pu–Pu +5.19 (1 at 4.22 Å, parallel), +1.35 (2 at 4.28 Å, opposed); Pa–Pu +1.45 (2 at 4.25 Å, opposed), +3.21 (4 at 4.26 Å, parallel); Pa–Pa +0.30 (4 at 7.36 Å, opposed), +0.01 (2 at 8.37 Å, parallel).", "All of one atom's couplings add up to: Pa +9.08, Pu +7.27 meV. In such a sum each counts as positive where it favours this order. The model fades them out between 7 and 14 Å, and each sum is of the faded ones, though the chief couplings are given whole. In the model, parallel spins lie 4.1 meV per spin below this order, with the structure held.", "Cooled in UppASD, the model ends in another collinear order, 4.1 meV per spin below this order. That gain is 50.9% of the cooled state's energy. In that state the Pa–Pu pairs at 4.25 Å that are opposed in this order have a mean cosine of +1.00, and the Pu–Pu pairs at 4.28 Å that are opposed in this order have a mean cosine of +1.00.", "In a classical Monte Carlo (UppASD) the cooled state orders at 29 K, against 62 K in mean field. That state isn't the collinear order that was calculated. Couplings from small turns may not hold so far from the calculated order, so they suggest only that turning some spins would lower it. In one direction its order has next to no stiffness, since its layers or chains are hardly coupled or since couplings cancel, and a lone layer or chain of such spins never quite orders. So the Monte Carlo's figure is only an estimate: the temperature at which the order spreads across the finite sample that was simulated, or across one of its layers. Whether and where the real crystal orders would depend on its anisotropy and on quantum fluctuations, which are left out. The Curie–Weiss temperature is +40 K for these classical spins.", "In our tests this response put near neighbours' couplings up to about 4 meV too far in favour of the order that it started from. With couplings as weak as these, that can decide whether the order is stable, and raise its temperature and its magnons' energies and speeds.", "With the same couplings, quantum spins that all had one S would have mean-field and Curie–Weiss temperatures (S + 1)/S times as large as these classical ones. But the model's moments differ in size, and if the real spins do too, no such factor holds.", "The remaining notes are on the crystal's structure and ground state.", "The ground state's band edges weren't searched for again with spin–orbit coupling, so its gap with that may be too wide."]}, "run_times": {"this_property": ["r²SCAN single point (22 atoms, 24 k-points, spin-polarised, light settings): 58 s on 16 vCPUs (Intel Xeon).", "r²SCAN single point with exchange couplings (22 atoms, 40 k-points, spin-polarised): 18 min on 32 vCPUs (Intel Xeon).", "UppASD, classical Heisenberg Monte Carlo temperature scan with the model's ground state (6 spins and 270 couplings per cell, supercells of some thousands of spins): 47 s on 16 vCPUs (Intel Xeon).", "Together these used 10 vCPU-hours."]}}